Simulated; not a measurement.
{"formula": "C20H18CoN6O10", "space_group": "P-1", "property": "orbital make-up of the electronic states", "method": {"name": "r²SCAN+rVV10, with Löwdin's projections of the states", "program": "our DFT code", "known_error": "In our tests on 61 crystals, our DFT code and VASP agreed within 0.05 eV on a centre and 1 point on a share nine times in ten, but another choice of orbitals often changes a share by 10 to 60% of itself, and typically moves a centre by 0.1 eV, or by 0.3 for an early metal's d and 0.7 for a metal's p."}, "notes": ["Our DFT code projects the states on free atoms' orbitals, made orthogonal by Löwdin's method, and our own script averages over energy, so counts and shares are approximate.", "A shell's centre is the mean energy of the middle 80% of its filled states, over all its element's atoms, and its marks are the means around their 10% and 90% points. Its count includes its share of the bonds, so a formally empty shell has one too.", "Energies are from the valence-band top, and states are counted down to −12 eV. A shell may have gaps between its marks, so its centre is a mean and needn't be a level. Weight in a distant band can pull a mark far out, and the centre too.", "The shares of the highest filled and the lowest empty state are means over any states that are degenerate with them. Those within 0.3 eV can differ, since a flatter band nearby can outweigh that state.", "The rest of the states lies in shells that aren't named, such as most elements' outer s, or in no orbital, as between the atoms. Most metals' empty p shells aren't projected on, so their neighbours' counts and shares take in part of that weight.", "The remaining notes are on the crystal's structure and ground state.", "Without a U, the gap in r²SCAN+rVV10 of a compound with moments on an open d shell can be several times too narrow.", "r²SCAN+rVV10 can choose the wrong magnetic order, or give one to a crystal that really has none."], "caution": "Some of these results are doubtful; see the notes after them.", "structure": {"cell": {"a": 4.886, "b": 6.464, "c": 17.189, "alpha": 86.38, "beta": 86.69, "gamma": 70.77}, "sites": [["Co", "1a", 0, 0, 0], ["C", "2i", 0.0766, 0.7336, 0.1421], ["C", "2i", 0.0787, 0.0308, 0.5303], ["C", "2i", 0.1011, 0.3523, 0.905], ["C", "2i", 0.125, 0.9148, 0.6023], ["C", "2i", 0.1514, 0.514, 0.2775], ["C", "2i", 0.1774, 0.6786, 0.217], ["C", "2i", 0.1902, 0.2047, 0.5183], ["C", "2i", 0.2785, 0.9735, 0.6571], ["C", "2i", 0.3126, 0.9494, 0.1657], ["C", "2i", 0.3406, 0.2519, 0.5768], ["O", "2i", -0.004, 0.6141, 0.7407], ["O", "2i", 0.1607, 0.2625, 0.9722], ["O", "2i", 0.1866, 0.5058, 0.8762], ["O", "2i", 0.2613, 0.4962, 0.3404], ["O", "2i", 0.3701, 0.7833, 0.9484], ["N", "2i", 0.1638, 0.9031, 0.1111], ["N", "2i", 0.3253, 0.8181, 0.2301], ["N", "2i", 0.3863, 0.1382, 0.6453], ["H", "2i", 0.0446, 0.7798, 0.6171], ["H", "2i", 0.0769, 0.5739, 0.7952], ["H", "2i", 0.1682, 0.3016, 0.4638], ["H", "2i", 0.3166, 0.8835, 0.7132], ["H", "2i", 0.3312, 0.6574, 0.9278], ["H", "2i", 0.4156, 0.074, 0.1586], ["H", "2i", 0.433, 0.8227, 0.2828], ["H", "2i", 0.4315, 0.3845, 0.5695], ["H", "2i", 0.4535, 0.2641, 0.0212]], "relaxed_in": "r²SCAN+rVV10", "starting_structure": "a measured one from the Crystallography Open Database"}, "values": {"filled_shells": {"Co 3d": {"electrons_per_atom": 7.2, "centre_eV": -1.85, "lower_mark_eV": -5.2, "upper_mark_eV": -0.1}, "C 2p": {"electrons_per_atom": 2.4, "centre_eV": -6.05, "lower_mark_eV": -10.3, "upper_mark_eV": -2.0}, "O 2p": {"electrons_per_atom": 4.7, "centre_eV": -5.1, "lower_mark_eV": -9.4, "upper_mark_eV": -2.5}, "N 2p": {"electrons_per_atom": 3.5, "centre_eV": -5.64, "lower_mark_eV": -10.5, "upper_mark_eV": -2.2}, "H 1s": {"electrons_per_atom": 0.6, "centre_eV": -7.68, "lower_mark_eV": -11.2, "upper_mark_eV": -4.2}}, "shares_within_0.3_eV_of_the_valence_band_top_percent": {"Co 3d": 94, "C 2p": 2, "O 2p": 2, "N 2p": 1, "the rest": 1}, "shares_within_0.3_eV_of_the_conduction_band_bottom_percent": {"Co 3d": 48, "C 2p": 34, "N 2p": 11, "O 2p": 5, "the rest": 2}, "shares_of_the_highest_filled_state_percent": {"Co 3d": 92, "C 2p": 4, "O 2p": 2, "N 2p": 1, "the rest": 1}, "shares_of_the_lowest_empty_state_percent": {"Co 3d": 88, "C 2p": 5, "O 2p": 5, "N 2p": 1, "the rest": 1}, "other_spins_edge_below_the_valence_band_top_eV": 0.55, "other_spins_edge_above_the_conduction_band_bottom_eV": 0.0, "top_and_bottom_have_opposite_spins": true}, "ground_state": {"method": "r²SCAN+rVV10", "program": "our DFT code", "energy_above_hull_meV_per_atom": 166, "magnetic_order": "ferromagnetic", "kind_of_order_is_decided_in_this_method": false}, "notes_on_the_results": {"notes": ["What a shell has below the lowest energy that is counted, as in the 2s bands of N, O and F, is left out, so its count can be short. That limit may run through a band here, so the marks and centres of C 2p, N 2p and H 1s may depend on it.", "The remaining notes are on the crystal's structure and ground state.", "The magnetic order is undecided, since the lowest states are too close to rank with confidence."]}, "run_times": {"this_property": ["Our DFT code, r²SCAN+rVV10 single point with density of states (55 atoms, 72 k-points, 432-point k-mesh for the density of states, spin-polarised): 25 min on 16 vCPUs (Intel Xeon)."]}}